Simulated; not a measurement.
{"material": "amorphous Ta₃₅Te₆₅ oxide", "nominal_atomic_percent": {"O": 68.5, "Ta": 11.02, "Te": 20.47}, "how_its_cells_were_made": "The learned potential PET-MAD-S 1.6 cooled 6 melts of about 100 atoms (starting temperature 4100 to 4300 K) at 90 to 95 K/ps, with its pressure corrected to DFT's, to 45% of their starting temperature, and then to 300 K in a few ps. VASP, in r²SCAN+rVV10 without spin, then relaxed each glass's atoms and volume at 0 K. Springs kept the hot anions from pairing. So fast a quench leaves more disorder than a real glass has, and the composition may really crystallise or unmix.", "cell": "Number 4 of 6. One cell's values scatter about the glass's.", "atoms_in_the_cell": {"O": 67, "Ta": 10, "Te": 21}, "structure": {"method": "A learned potential's quench, last relaxed in r²SCAN+rVV10 by our DFT code.", "cubic_cell_side_angstrom": 11.654, "positions_angstrom": {"O": [[5.35, 2.51, 4.21], [4.12, 4.83, 3.25], [4.28, 9.59, 8.13], [11.22, 7.89, 11.34], [1.17, 9.89, 0.19], [5.97, 11.6, 1.05], [10.71, 10.69, 10.15], [4.86, 6.95, 9.21], [10.69, 1.93, 8.58], [3.48, 4.35, 8.0], [9.76, 10.02, 3.11], [5.22, 3.05, 1.51], [9.96, 2.1, 5.85], [2.21, 3.06, 1.97], [7.18, 10.95, 3.29], [3.87, 6.69, 0.88], [1.45, 7.6, 6.6], [5.11, 5.84, 6.63], [7.87, 6.16, 0.32], [1.84, 5.04, 6.01], [3.68, 1.9, 6.98], [11.08, 6.11, 5.18], [2.86, 2.18, 9.47], [3.85, 0.89, 2.68], [7.01, 3.4, 6.17], [6.44, 8.4, 6.26], [9.53, 0.68, 2.06], [0.6, 11.4, 8.07], [5.16, 1.57, 10.72], [10.23, 4.45, 7.24], [2.43, 6.01, 9.59], [5.04, 10.39, 5.53], [5.64, 10.67, 10.23], [7.97, 10.16, 5.46], [8.97, 4.54, 4.67], [5.26, 7.7, 4.29], [10.6, 5.09, 0.63], [7.99, 2.02, 3.64], [7.74, 6.36, 7.59], [9.56, 6.23, 9.74], [7.69, 8.19, 3.66], [8.93, 8.48, 10.75], [8.44, 10.9, 11.42], [10.94, 3.21, 2.77], [0.89, 2.16, 6.48], [5.98, 6.47, 2.18], [9.63, 7.7, 1.72], [3.44, 9.0, 10.73], [7.08, 0.74, 6.62], [4.1, 4.08, 10.92], [9.51, 11.51, 7.35], [9.26, 8.85, 7.7], [7.48, 1.97, 0.08], [6.91, 8.51, 9.09], [1.2, 9.1, 9.38], [5.74, 2.71, 8.42], [2.8, 2.9, 4.66], [5.93, 8.24, 11.55], [10.93, 2.36, 0.33], [7.43, 0.75, 9.2], [1.25, 4.14, 11.29], [0.4, 8.67, 4.55], [4.9, 9.79, 2.89], [2.33, 10.21, 6.14], [1.01, 3.87, 8.52], [11.56, 11.25, 5.52], [1.01, 5.51, 2.4]], "Ta": [[3.84, 2.86, 3.0], [0.61, 4.03, 1.51], [5.11, 8.92, 9.85], [9.69, 6.54, 0.0], [11.08, 0.91, 6.84], [6.33, 9.44, 4.3], [2.4, 3.24, 6.42], [6.97, 0.26, 11.0], [2.51, 4.11, 9.96], [8.5, 7.63, 8.83]], "Te": [[7.49, 2.21, 7.72], [3.91, 9.13, 6.35], [8.84, 0.07, 3.8], [10.6, 4.01, 5.32], [6.69, 6.55, 5.97], [4.35, 1.34, 8.67], [3.58, 6.29, 7.98], [7.89, 10.59, 7.31], [5.84, 3.21, 11.42], [9.55, 2.56, 1.53], [5.83, 6.41, 0.26], [9.58, 8.19, 3.51], [1.63, 8.21, 11.11], [10.84, 3.75, 8.91], [4.12, 6.68, 2.81], [6.99, 3.47, 4.28], [4.3, 11.06, 1.63], [1.22, 6.63, 4.97], [0.5, 9.49, 6.27], [10.01, 9.73, 0.03], [0.93, 10.97, 9.89]]}}, "density": {"method": "The volume that VASP's r²SCAN+rVV10 gave after the learned potential's quench.", "known_error": "It was 4% from the measured density (root mean square) in 45 oxide glasses and dense films.", "g_per_cm3": 5.83}, "thermal_conductivity": {"method": "Calculated by the harmonic theory of Allen and Feldman, in r²SCAN+rVV10 without spin, by our plane-wave PAW DFT code. That relaxed the cell's atoms again at its volume, to 0.003 eV/Å, and found its force constants by perturbation theory, at 500 eV and Γ. They were interpolated to 4×4×4 wavevectors, with the long-ranged forces of the Born charges. A mode's diffusivity sums its couplings to the others by the heat flux, and we gave that sum's delta function a Gaussian's standard deviation of 0.98 meV, which is four spacings of the lower half of the modes. The modes have Bose–Einstein statistics, and the structure is frozen at every temperature. Anharmonicity, the long free paths of sound waves, any electrons' heat and a film's interfaces are left out.", "known_error": "It usually reads low, and it failed its check on films. For about 55 bulk oxide glasses at room temperature, it gave a median 0.8 of the measured value, and 0.65 to 1.1 for eight in ten. About a quarter of those were measured as diffusivities, which we multiplied by our own heat capacities. For 19 oxide and nitride films the median was 0.8 too, but that range was 0.5 to 1.6, and it predicted the changes between one laboratory's films no better than assuming none. In–Zn and In–Ga–Zn oxides read 0.45 to 0.75, and no oxide of Hf or Zr could be checked. Other temperatures are nearly unchecked, and the cold values can be much lower still, as Si₃N₄'s was at 100 K.", "cautions": ["Some of these results are doubtful; see the notes after them."], "at_300_k_w_per_m_k": 0.537, "along_x_y_and_z_at_300_k_w_per_m_k": [0.59, 0.519, 0.504], "by_temperature_w_per_m_k": {"100 K": 0.305, "150 K": 0.397, "200 K": 0.46, "250 K": 0.505, "300 K": 0.537, "400 K": 0.58, "500 K": 0.604, "600 K": 0.619}, "notes_on_the_results": {"cautions": ["In this cell, some interpolated modes away from Γ are imaginary, and are left out."]}}, "dielectric_response": {"method": "Perturbation theory in r²SCAN+rVV10 by our DFT code, on a shifted 2×2×2 mesh, with the ions' part from the harmonic modes at Γ. One soft mode can dominate that part in a cell.", "known_error": "These weren't themselves checked against measurements. In 356 oxide cells both constants were a median 2% above those of a method in VASP, whose static constant erred by about 25% against measured oxides. That one was 1.6 to 1.8 times too high for five of nine films with much La or Zr, and only 0.4 to 0.6 of the four highest measured constants, those of Nb₂O₅, SrTa₂O₆, LaLuO₃ and a bismuth borate.", "electronic_dielectric_constant": 4.22, "static_dielectric_constant": 19.3, "mean_born_charges_e": {"O": -2.31, "Ta": 6.6, "Te": 4.23}}, "run_times": ["r²SCAN+rVV10 relaxation, perturbation theory with a field and Allen–Feldman sums in our DFT code (98 atoms): 819 s on 16 vCPUs (Intel Xeon)."]}